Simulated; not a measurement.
{"formula": "AuZnSb2", "space_group": "Cm", "property": "relaxed structure and formation energy", "method": {"name": "r²SCAN", "program": "dft", "known_error": "On compounds other than oxides and halides in our tests, it missed measured formation enthalpies by 0.06 eV per atom and volumes by 1.6% on average. Its competing phases and elements may have used any of our builds. Put on one zero, their energies agreed within 0.13 meV per atom in nine of ten, but about one magnetic run in fifty ended in another state."}, "notes": ["A learned potential took the relaxation's first steps, and DFT finished it. No distortion of lower symmetry was looked for, except any that an order of spins or orbitals brings, so the crystal may be unstable against one.", "The values with spin–orbit coupling rest on a further run, with no atom moved. All the others leave it out.", "The hull is built from a list of measured and predicted phases of these elements, in the same method. Most of those were relaxed by a learned potential and then loosely by DFT, which in a few left the potential's cell as it was.", "In our tests the cohesive energies of 22 transition metals missed by 0.4 eV per atom on average, and a compound carries its elements' errors in proportion.", "The states at the Fermi level are averaged over about 0.1 eV.", "A label such as Sb1 counts that element's sites, in the structure's order.", "The formation energy is relative to fcc Au, hcp Zn and rhombohedral Sb.", "Our list of phases has no other structure of this formula, so none was compared."], "values": {"formation_energy_eV_per_atom": 0.0, "energy_above_hull_meV_per_atom": 116, "cohesive_energy_eV_per_atom": 2.5, "band_gap_eV": 0.0, "states_at_fermi_level_per_eV_per_atom": 0.36, "unenhanced_sommerfeld_coefficient_mJ_per_K2_per_mol_of_atoms": 0.84, "density_g_per_cm3": 8.98, "volume_Å3_per_atom": 23.39, "magnetic_order": "none", "formation_energy_with_spin_orbit_eV_per_atom": -0.002, "band_gap_with_spin_orbit_eV": 0.0, "states_at_fermi_level_with_spin_orbit_per_eV_per_atom": 0.36, "dimensions_of_bonding": 3, "is_polar": true, "nearest_neighbours_Å": {"Au–Zn": 2.6, "Zn–Sb": 2.62, "Au–Sb": 2.71}, "neighbours": {"Au": "3 Zn (1 at 2.60 and 2 at 2.83 Å) and 5 Sb (1 at 2.71, 2 at 2.90 and 2 at 3.14 Å)", "Zn": "3 Au (1 at 2.60 and 2 at 2.83 Å) and 5 Sb (1 at 2.62, 2 at 2.95 and 2 at 3.18 Å)", "Sb1": "3 Zn (1 at 2.62 and 2 at 2.95 Å), 2 Sb at 2.99 Å and 2 Au at 3.14 Å", "Sb2": "3 Au (1 at 2.71 and 2 at 2.90 Å), 2 Sb at 2.99 Å and 2 Zn at 3.18 Å"}, "shortest_distances_of_other_pairs_Å": {"Au–Au": 3.96, "Zn–Zn": 3.96}, "lowest_mixture_of_other_formulas": [{"formula": "AuSb2", "space_group": "Pa-3", "share_of_atoms": 0.375, "formation_energy_eV_per_atom": -0.059, "structure_is_from": "the Materials Project"}, {"formula": "ZnSb2", "space_group": "P2_1/c", "share_of_atoms": 0.375, "formation_energy_eV_per_atom": -0.097, "structure_is_by_analogy": true}, {"formula": "AuZn", "space_group": "P2_13", "share_of_atoms": 0.25, "formation_energy_eV_per_atom": -0.232, "structure_is_by_analogy": true}], "energy_above_that_mixture_meV_per_atom": 116}, "structure": {"cell": {"a": 8.111, "b": 3.959, "c": 6.284, "beta": 112.01}, "sites": [["Au", "2a", 0, 0, 0], ["Zn", "2a", 0.2362, 0, 0.8128], ["Sb", "2a", 0.4544, 0, 0.5937], ["Sb", "2a", 0.7714, 0, 0.2234]], "relaxed_in": "r²SCAN", "before_relaxation": {"source": "a calculated one from the Alexandria database", "space_group": "Cm", "cell": {"a": 8.217, "b": 3.947, "c": 6.334, "beta": 111.47}, "sites": [["Au", "2a", 0, 0, 0], ["Zn", "2a", 0.2411, 0, 0.8121], ["Sb", "2a", 0.4648, 0, 0.5957], ["Sb", "2a", 0.7677, 0, 0.221]]}}, "notes_on_the_results": {"notes": ["The AuZn in the mixture lies 10 meV per atom below a measured form, which is in space group Pm-3m (COD 1510322).", "No lower state came from starting with parallel spins."]}, "run_times": {"relaxation_and_ground_state": ["The learned potential PET-MAD, first guess at the structure, which DFT may not use (4 atoms): 14 s on 4 vCPUs (AMD EPYC).", "r²SCAN single point, 4 runs (4 atoms): from 11 s (405 k-points, light settings) to 20 s (405 k-points, spin-polarised, light settings) on 4 vCPUs (Intel Xeon), summing to 63 s.", "r²SCAN relaxation (4 atoms, 400 k-points, 6 steps): 37 s on 4 vCPUs (Intel Xeon).", "r²SCAN relaxation (4 atoms, 2,304 k-points, 6 steps): 60 s on 16 vCPUs (Intel Xeon).", "r²SCAN single point with band energies (4 atoms, 480 k-points, bands at 614 k-points): 17 s on 16 vCPUs (Intel Xeon).", "r²SCAN single point with density of states (4 atoms, 1,536 k-points): 31 s on 16 vCPUs (Intel Xeon).", "r²SCAN+SOC single point with density of states (4 atoms, 1,536 k-points): 1.8 min on 16 vCPUs (Intel Xeon).", "Together these used 64 vCPU-minutes."]}}